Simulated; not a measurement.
{"layers_of": "CH3C", "formula": "C2H3", "series": "Only the coverage changes.", "face": "hexagonal MoSi₂(10-11)", "about": "Part of a network of reactions for the thermal atomic layer deposition of MoSi2 on itself. The slab was cut from the crystal at rev-vdW-DF2's lattice (a = 4.612, c = 6.600 Å), and is 6.8 Å thick, with its lowest 45% of atoms held and Si outermost. In rev-vdW-DF2 it had the lowest surface energy, by only 0.7%, of 24 endings of 6 low-index faces that aren't polar, each in its smallest cell, at chemical potentials midway between those of the film's equilibria with its two neighbouring solids. In rev-vdW-DF2's tests of this slab with Cl, CO and an adatom, a finer k-mesh than the energies' moved an energy of adsorption by up to 0.02 eV (1.5%), a wider cell (where the site was the same) by 0.02 eV (1.3%), and more held layers by 0.03 eV (2.0%), where the percentages are of those energies' mean size. The solid MoSi2 of a cycle's reactions is the usual form, against which this one's static energy is +0.028 eV an atom in rev-vdW-DF2. The film is taken to be this form of the crystal, though it may grow in another, or be amorphous.", "method": "Plane-wave PAW DFT in our DFT code. rev-vdW-DF2 made the structures and vibrations, from starts that learned potentials proposed, and r²SCAN+rVV10, optB88-vdW and RPBE are single points on those structures. optB88-vdW is close kin to rev-vdW-DF2, so their agreement shows little. RPBE has no dispersion, so it binds large fragments too weakly, to the slab and to each other. A star marks what is adsorbed. Energies are electronic, with no zero-point energy unless they say so. PET-MAD ran with D3 dispersion. The slab is Mo18Si42, with its lowest 27 atoms held, in a cell of 1.07 nm² by 22.5 Å, with a dipole correction. Its k-mesh is 2×2 shifted for structures and 3×3 for energies, which are extrapolated from a Gaussian smearing of 0.2 eV. Each energy had a search for lower electronic states. rev-vdW-DF2's also tested for a magnet, and the other methods have spin only where it found one. Each layer is the lowest that was found with every copy whole and touching the slab, and with no atom of the slab over about 1.8 Å from its site. It has to repeat with the cell, so an order that doesn't fit is missed. Copies may not come within bonding distance, of about 1.25 single bonds, except by metal, Si or B atoms, or as bare P. Nothing here tests a layer against breaking up, or against a compound of the film.", "known_errors": ["Against 9 binding energies of H, O and small molecules on Ru, Rh and Ir, derived from measurements, the mean absolute error was 0.33 eV (29% of the mean size) in rev-vdW-DF2, 0.49 (43%) in r²SCAN+rVV10, 0.33 (29%) in optB88-vdW and 0.29 (25%) in RPBE. In rev-vdW-DF2, all of them were too strong. RPBE's error is mostly that of NH₃ and two alkanes, which it binds too weakly or not at all. In rev-vdW-DF2, 7 differences between them of over 0.2 eV (0.61 on average) were 25% off, and 100% had the right sign. So rev-vdW-DF2 missed our pass mark (0.2 eV and 25%, with differences under 50% off and 85% right in sign). Trends between faces are barely tested. No measured case had a halogen, a precursor or a large ligand, or was on Mo or a compound.", "Against the 7 densest layers seen in vacuum on Ru and Rh, the mean absolute error was 0.10 of a layer (17% of the mean size) in rev-vdW-DF2, 0.14 (23%) in r²SCAN+rVV10, 0.10 (17%) in optB88-vdW and 0.08 (14%) in RPBE. Ours end where one more molecule binds by under 30 kT, partly at assumed temperatures, and Cl's and Br's were 56% and 31% too dense in rev-vdW-DF2, though slow sticking may limit the measured ones. Against 2 measured falls of binding with coverage on Ru, the mean absolute error was 0.18 eV (41% of the mean size) in rev-vdW-DF2, 0.15 (34%) in r²SCAN+rVV10, 0.18 (40%) in optB88-vdW and 0.07 (16%) in RPBE. So rev-vdW-DF2 met our pass mark (20% in the layers, and 0.2 eV and 50% in the falls). No measured case was of a large ligand, or on Mo or a compound.", "For 42 random fragments and faces, a search twice as long from another seed differed by 0.010 eV a copy on average over 216 counts (4% of their mean change with coverage), and 0.24 at worst, where no atom of the slab had moved by over 0.8 Å. Where one had, it was 0.037 eV a copy on average over 69 counts (11% of their mean change with coverage), and 0.23 at worst.", "In 54 random cases with no spin in the narrower cells, VASP's r²SCAN+rVV10 gave the changes in a copy's mean energy with coverage within 0.011 eV of this program's on average (2.4% of their mean size), and 0.05 eV at worst."], "search": "At each count the learned potential PET-MAD began 80 to 96 relaxations, of ordered and random arrangements and of changes to the lowest. Another learned potential also ranked the lowest, with short anneals. DFT relaxed up to 4 of each count, and a lower one may exist.", "reaction": "2 CH4(g) → CH3C* + 2.5 H2(g)", "how_to_read": "A further copy's energy is the mean for those added since the row before. Structures have z from the clean slab's highest atom, and leave out H. Distances between copies leave out H. Only the last listed copy vibrates, with everything else still, and it needn't be a typical one.", "clean_face_in_rev-vdW-DF2": {"sides_Å": [[10.36, 0.0], [-1.12, 10.3]], "repeats_of_its_smallest_cell": 3, "work_function_eV": 5.07, "highest_atoms_Å": "Si 7.35 4.27 -2.24; Si 4.27 0.84 -2.24; Si 0.07 7.71 -2.24; Mo 5.42 5.99 -2.35; Mo 2.34 2.56 -2.35; Mo 8.50 9.43 -2.35; Mo 9.78 3.63 -1.65; Mo 6.70 0.19 -1.65; Mo 2.50 7.06 -1.65; Mo 5.26 3.06 -1.21; Mo 1.06 9.92 -1.21; Mo 8.34 6.49 -1.21; Si 0.32 1.28 -1.00; Si 6.47 8.15 -1.00; Si 3.40 4.71 -1.00; Si 7.66 2.41 -0.60; Si 3.46 9.27 -0.60; Si 0.38 5.84 -0.60; Si 1.50 3.45 0.00; Si 8.78 0.02 0.00; Si 4.57 6.89 0.00; Si 6.31 5.17 0.00; Si 3.23 1.74 0.00; Si 9.38 8.61 0.00"}, "layers": [{"copies": 1, "per_nm²": 0.9, "each_further_copy_eV": {"rev-vdW-DF2": 1.63, "r²SCAN+rVV10": 1.74, "optB88-vdW": 1.65, "RPBE": 2.35, "range": "0.72 eV, 39% of their mean size (0.11 eV without RPBE)", "signs": "agree"}, "in_rev-vdW-DF2": {"copies_by_their_bonds": {"C to 1 Mo and 3 Si": 1}, "bonds_to_the_slab_Å": {"C–Mo": "2.62", "C–Si": "1.92 to 2.06"}, "mean_bader_charge_e": -1.68, "work_function_eV": 4.82, "largest_move_of_a_slab_atom_Å": 0.19, "the_last_copy's_wavenumbers_cm-1": "137 174 197 323 377 497 1006 1019 1039 1357 1426 1429 2919 2976 3002", "structure_Å": "C 9.31 1.93 0.26; C 9.58 2.29 1.73"}}, {"copies": 3, "per_nm²": 2.8, "each_further_copy_eV": {"rev-vdW-DF2": 1.67, "r²SCAN+rVV10": 1.89, "optB88-vdW": 1.63, "RPBE": 2.34, "range": "0.71 eV, 38% of their mean size (0.26 eV without RPBE)", "signs": "agree"}, "mean_of_all_copies_eV": {"rev-vdW-DF2": 1.66, "r²SCAN+rVV10": 1.84, "optB88-vdW": 1.64, "RPBE": 2.34}, "in_rev-vdW-DF2": {"copies_by_their_bonds": {"C to 1 Mo and 2 Si": 2, "C to 1 Mo and 3 Si": 1}, "bonds_to_the_slab_Å": {"C–Mo": "2.21 to 2.65", "C–Si": "1.89 to 2.08"}, "to_the_nearest_other_copy_Å": "4.26 to 4.39", "mean_bader_charge_e": -1.57, "work_function_eV": 4.5, "largest_move_of_a_slab_atom_Å": 0.25, "the_last_copy_is_bonded": "C to 1 Mo and 3 Si", "the_last_copy's_wavenumbers_cm-1": "138 168 191 320 373 501 1002 1020 1041 1352 1422 1426 2915 2973 2998", "structure_Å": "C 2.26 10.25 0.60; C 1.91 9.80 2.01; C 9.46 6.92 0.62; C 9.06 6.55 2.04; C 9.32 1.89 0.27; C 9.59 2.21 1.75"}}, {"copies": 4, "per_nm²": 3.7, "each_further_copy_eV": {"rev-vdW-DF2": 1.92, "r²SCAN+rVV10": 2.15, "optB88-vdW": 1.88, "RPBE": 2.68, "range": "0.80 eV, 37% of their mean size (0.27 eV without RPBE)", "signs": "agree"}, "mean_of_all_copies_eV": {"rev-vdW-DF2": 1.72, "r²SCAN+rVV10": 1.92, "optB88-vdW": 1.7, "RPBE": 2.43}, "in_rev-vdW-DF2": {"copies_by_their_bonds": {"C to 1 Mo and 2 Si": 3, "C to 1 Mo and 3 Si": 1}, "bonds_to_the_slab_Å": {"C–Mo": "2.23 to 2.62", "C–Si": "1.88 to 2.07"}, "to_the_nearest_other_copy_Å": "3.32 to 4.22", "mean_bader_charge_e": -1.58, "work_function_eV": 4.39, "largest_move_of_a_slab_atom_Å": 0.22, "the_last_copy_is_bonded": "C to 1 Mo and 2 Si", "the_last_copy's_wavenumbers_cm-1": "158 172 240 359 376 573 992 1012 1053 1343 1420 1427 2887 2939 2957", "structure_Å": "C 2.23 10.27 0.62; C 1.86 9.81 2.01; C 9.46 6.94 0.63; C 9.07 6.56 2.04; C 9.39 1.90 0.28; C 9.68 2.18 1.75; C 6.47 3.43 0.61; C 6.05 3.01 2.01"}}, {"copies": 6, "per_nm²": 5.6, "each_further_copy_eV": {"rev-vdW-DF2": 1.93, "r²SCAN+rVV10": 2.05, "optB88-vdW": 1.91, "RPBE": 2.72, "range": "0.81 eV, 38% of their mean size (0.14 eV without RPBE)", "signs": "agree"}, "mean_of_all_copies_eV": {"rev-vdW-DF2": 1.79, "r²SCAN+rVV10": 1.96, "optB88-vdW": 1.77, "RPBE": 2.53}, "in_rev-vdW-DF2": {"copies_by_their_bonds": {"C to 1 Mo and 2 Si": 3, "C to 1 Mo and 3 Si": 2, "C to 3 Si": 1}, "bonds_to_the_slab_Å": {"C–Mo": "2.25 to 2.53", "C–Si": "1.84 to 2.02"}, "to_the_nearest_other_copy_Å": "3.10 to 4.26", "mean_bader_charge_e": -1.7, "work_function_eV": 4.1, "largest_move_of_a_slab_atom_Å": 0.69, "the_last_copy_is_bonded": "C to 3 Si", "the_last_copy's_wavenumbers_cm-1": "137 144 222 400 443 617 1006 1032 1086 1353 1427 1435 2904 2953 2981", "structure_Å": "C 6.40 3.51 0.64; C 6.00 3.10 2.05; C 9.52 6.94 0.64; C 9.11 6.49 2.03; C 2.35 10.23 0.63; C 1.96 9.72 2.01; C 2.14 5.50 0.22; C 2.40 5.68 1.73; C 5.27 8.83 0.23; C 5.57 9.14 1.70; C 1.64 2.39 1.05; C 1.24 2.38 2.51"}}, {"copies": 7, "per_nm²": 6.6, "each_further_copy_eV": {"rev-vdW-DF2": 2.26, "r²SCAN+rVV10": 2.39, "optB88-vdW": 2.22, "RPBE": 3.11, "range": "0.89 eV, 36% of their mean size (0.17 eV without RPBE)", "signs": "agree"}, "mean_of_all_copies_eV": {"rev-vdW-DF2": 1.86, "r²SCAN+rVV10": 2.02, "optB88-vdW": 1.83, "RPBE": 2.61}, "in_rev-vdW-DF2": {"copies_by_their_bonds": {"C to 1 Mo and 2 Si": 3, "C to 1 Mo and 3 Si": 2, "C to 2 Si": 1, "C to 3 Si": 1}, "bonds_to_the_slab_Å": {"C–Mo": "2.28 to 2.43", "C–Si": "1.82 to 2.03"}, "to_the_nearest_other_copy_Å": "3.05 to 3.32", "mean_bader_charge_e": -1.7, "work_function_eV": 4.04, "largest_move_of_a_slab_atom_Å": 0.69, "the_last_copy_is_bonded": "C to 1 Mo and 2 Si", "the_last_copy's_wavenumbers_cm-1": "169 181 247 364 394 592 992 1021 1077 1339 1422 1427 2882 2928 2972", "structure_Å": "C 8.46 9.61 1.30; C 8.37 9.57 2.79; C 6.52 3.36 0.64; C 6.13 2.84 2.01; C 9.49 2.14 0.16; C 9.80 2.45 1.63; C 9.61 6.77 0.63; C 9.17 6.29 2.00; C 4.72 5.84 1.04; C 4.31 5.82 2.51; C 5.22 8.96 0.20; C 5.37 9.13 1.72; C 2.23 10.36 0.61; C 1.77 9.92 1.99"}}, {"copies": 8, "per_nm²": 7.5, "mean_of_all_copies_eV": {"rev-vdW-DF2": 1.87, "r²SCAN+rVV10": 2.02, "optB88-vdW": 1.84, "RPBE": 2.64}, "in_rev-vdW-DF2": {"copies_by_their_bonds": {"C to 3 Si": 3, "C to 1 Mo and 2 Si": 3, "C to 1 Mo and 3 Si": 2}, "bonds_to_the_slab_Å": {"C–Mo": "2.29 to 2.51", "C–Si": "1.83 to 1.99"}, "to_the_nearest_other_copy_Å": "2.99 to 3.30", "mean_bader_charge_e": -1.78, "work_function_eV": 3.86, "largest_move_of_a_slab_atom_Å": 1.21, "the_last_copy_is_bonded": "C to 1 Mo and 3 Si", "the_last_copy's_wavenumbers_cm-1": "183 231 332 350 451 559 967 1009 1022 1350 1426 1442 2955 3016 3065", "structure_Å": "C 4.99 5.99 1.11; C 5.00 6.13 2.63; C 5.32 9.05 0.12; C 5.59 9.33 1.60; C 2.39 10.32 0.63; C 2.05 9.85 2.03; C 6.51 3.44 0.66; C 6.13 2.95 2.04; C 1.81 2.43 1.13; C 1.74 2.64 2.63; C 9.58 7.02 0.64; C 9.09 6.64 2.03; C 9.90 0.04 1.05; C 9.65 0.29 2.52; C 2.09 5.47 0.26; C 1.98 5.80 1.76"}}, {"copies": 9, "per_nm²": 8.4, "mean_of_all_copies_eV": {"rev-vdW-DF2": 1.92, "r²SCAN+rVV10": 2.08, "optB88-vdW": 1.9, "RPBE": 2.73}, "in_rev-vdW-DF2": {"copies_by_their_bonds": {"C to 1 Mo and 2 Si": 3, "C to 1 Mo and 3 Si": 3, "C to 3 Si": 2, "C to 2 Si": 1}, "bonds_to_the_slab_Å": {"C–Mo": "2.29 to 2.49", "C–Si": "1.82 to 2.06"}, "to_the_nearest_other_copy_Å": "2.85 to 3.24", "mean_bader_charge_e": -1.73, "work_function_eV": 3.87, "largest_move_of_a_slab_atom_Å": 1.47, "the_last_copy_is_bonded": "C to 3 Si", "the_last_copy's_wavenumbers_cm-1": "131 223 244 406 440 580 998 1023 1075 1356 1428 1433 2918 2965 2986", "structure_Å": "C 9.61 6.88 0.63; C 9.12 6.51 2.02; C 2.39 10.22 0.63; C 2.03 9.75 2.03; C 1.91 2.36 1.19; C 2.10 2.60 2.70; C 6.50 3.31 0.56; C 6.04 2.82 1.92; C 5.36 6.14 1.29; C 5.29 6.14 2.79; C 9.51 2.25 0.14; C 9.31 2.80 1.58; C 2.12 5.44 0.20; C 2.27 5.70 1.70; C 5.28 8.98 0.15; C 5.54 9.25 1.63; C 8.82 9.97 1.26; C 8.65 9.83 2.76"}}, {"copies": 10, "per_nm²": 9.4, "mean_of_all_copies_eV": {"rev-vdW-DF2": 2.14, "r²SCAN+rVV10": 2.3, "optB88-vdW": 2.12, "RPBE": 3.01}, "in_rev-vdW-DF2": {"copies_by_their_bonds": {"C to 1 Mo and 3 Si": 3, "C to 1 Mo and 2 Si": 3, "C to 3 Si": 2, "C to 2 Si": 1, "C to 2 Mo and 1 Si": 1}, "bonds_to_the_slab_Å": {"C–Mo": "2.23 to 2.53", "C–Si": "1.80 to 2.03"}, "to_the_nearest_other_copy_Å": "2.77 to 3.02", "mean_bader_charge_e": -1.69, "work_function_eV": 3.79, "largest_move_of_a_slab_atom_Å": 1.49, "the_last_copy_is_bonded": "C to 1 Mo and 3 Si", "the_last_copy's_wavenumbers_cm-1": "239 272 375 404 468 520 1009 1029 1057 1351 1427 1434 2945 3014 3093", "structure_Å": "C 5.38 9.12 0.16; C 5.35 9.53 1.67; C 4.56 1.36 0.65; C 4.60 1.56 2.16; C 9.66 6.78 0.59; C 9.34 6.30 1.99; C 5.68 6.58 1.23; C 5.45 6.46 2.74; C 8.09 9.20 1.18; C 8.36 9.43 2.67; C 1.88 2.66 1.33; C 1.82 2.78 2.83; C 9.39 1.93 0.15; C 9.52 2.10 1.66; C 6.73 3.56 0.68; C 6.76 3.51 2.20; C 2.42 8.67 0.05; C 2.00 8.57 1.52; C 2.20 5.44 0.16; C 2.56 5.59 1.64"}}, {"copies": 11, "per_nm²": 10.3, "mean_of_all_copies_eV": {"rev-vdW-DF2": 2.33, "r²SCAN+rVV10": 2.49, "optB88-vdW": 2.32, "RPBE": 3.24}, "in_rev-vdW-DF2": {"copies_by_their_bonds": {"C to 1 Mo and 3 Si": 3, "C to 1 Mo and 2 Si": 3, "C to 3 Si": 2, "C to 2 Si": 1, "C to 2 Mo and 2 Si": 1, "C to 1 Mo and 1 Si": 1}, "bonds_to_the_slab_Å": {"C–Mo": "1.91 to 2.52", "C–Si": "1.79 to 2.36"}, "to_the_nearest_other_copy_Å": "2.66 to 2.98", "mean_bader_charge_e": -1.63, "work_function_eV": 3.6, "largest_move_of_a_slab_atom_Å": 1.45, "the_last_copy_is_bonded": "C to 1 Mo and 1 Si", "the_last_copy's_wavenumbers_cm-1": "231 305 323 406 458 513 949 956 1176 1328 1399 1431 2955 3028 3067", "structure_Å": "C 5.41 9.10 0.10; C 5.32 9.52 1.60; C 4.57 1.35 0.68; C 4.73 1.58 2.17; C 9.75 6.83 0.66; C 9.41 6.30 2.04; C 5.71 6.57 1.21; C 5.49 6.45 2.72; C 8.02 9.19 1.23; C 8.03 9.26 2.76; C 1.89 2.75 1.37; C 1.78 2.97 2.86; C 9.39 1.96 0.15; C 9.45 2.21 1.64; C 6.77 3.57 0.68; C 6.79 3.60 2.21; C 2.61 8.59 0.00; C 2.48 8.36 1.50; C 2.23 5.43 0.14; C 2.69 5.50 1.58; C 0.49 10.02 0.73; C 0.41 10.16 2.19"}}], "denser_layers": "With 12 copies DFT's relaxations left no such layer: two copies came within bonding distance (1 start). So the last row is where the search ended, and a real layer may saturate before or after it.", "whether_the_methods_agree_on_further_copies": {"margin_eV": 0.05, "on_each_member's_sign": {"agree": 5, "disagree": 0}, "on_each_pair's_order": {"agree": 8, "disagree": 0, "too_close_to_tell": 2}}, "doubts": ["Some of these results are doubtful; see the notes after them."], "notes_on_the_results": {"doubts": ["With 8, 9, 10, 11 in the cell, atoms of the slab move by up to 1.5 Å, which the listed structures don't show. So those energies include a lifting of atoms or a rebuilding of the face, which wasn't searched for itself. They can lie several eV a cell above the lowest, so no further copy's energy is listed between such a row and the next."]}, "run_times": ["a search for a fragment's layers with the learned potential PET-MAD (120 atoms): 3,012 s on 16 vCPUs (AMD EPYC).", "anneals by molecular dynamics, and relaxations with a learned potential, and not DFT, 10 runs (65 to 120 atoms): 81 to 158 s each on one shared H100.", "relaxations with a learned potential, and not DFT, 10 runs (65 to 120 atoms): 1 to 2 s each on one shared H100.", "rev-vdW-DF2 relaxation of a slab in our DFT code, 37 runs (60 to 120 atoms): 25 to 482 s each on 16 vCPUs (AMD EPYC, Intel Xeon).", "rev-vdW-DF2 single point on a slab in our DFT code, with a search for lower electronic states, 11 runs (60 to 115 atoms): 17 to 302 s each on 16 vCPUs (AMD EPYC, Intel Xeon).", "r²SCAN+rVV10 single point on a slab in our DFT code, with a search for lower electronic states, 10 runs (60 to 115 atoms): 61 to 152 s each on 16 vCPUs (AMD EPYC, Intel Xeon).", "optB88-vdW single point on a slab in our DFT code, with a search for lower electronic states, 10 runs (60 to 115 atoms): 24 to 121 s each on 16 vCPUs (AMD EPYC, Intel Xeon).", "RPBE single point on a slab in our DFT code, with a search for lower electronic states, 10 runs (60 to 115 atoms): 19 to 64 s each on 16 vCPUs (AMD EPYC, Intel Xeon).", "rev-vdW-DF2 force constants of an adsorbate by finite differences in our DFT code, 9 runs (65 to 115 atoms): 245 to 1,078 s each on 16 vCPUs (AMD EPYC, Intel Xeon)."]}